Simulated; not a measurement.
{"formula": "K2Pt(PO4)2", "space_group": "P-3", "property": "Bader charges", "method": {"name": "r²SCAN, with Bader's analysis of the density", "program": "our DFT code", "known_error": "In our tests on over 100 crystals, our DFT code's and VASP's mean charges of an element differed by 0.01 e in the median, and by about 0.3 e at most, in perchlorates, where our DFT code's match a calculation with all the electrons."}, "notes": ["Sites are numbered by element in the order of the structure's list, and are given only where an element's atoms differ by 0.05 e or more.", "A Bader charge is not an oxidation state: in a salt it's usually smaller, and in an alloy it also counts how the atoms share the space.", "Our own script averages the atoms' charges, and gives any maximum of the density on a bond between two like atoms of a non-metal or metalloid to those atoms.", "The values leave out spin–orbit coupling.", "The remaining notes are on the crystal's structure and ground state.", "In our tests on compounds of Rh, Ir, Pd, Pt or Au with oxygen or a halogen, the gap in r²SCAN was typically 30 to 50% narrower than HSE06's, which may itself be too wide."], "structure": {"cell": {"a": 4.865, "c": 9.164}, "sites": [["K", "2d", "1/3", "2/3", 0.3597], ["Pt", "1a", 0, 0, 0], ["P", "2d", "1/3", "2/3", 0.818], ["O", "2d", "1/3", "2/3", 0.6521], ["O", "6g", 0.0446, 0.3496, 0.8696]], "relaxed_in": "r²SCAN", "starting_structure": "a calculated one, made by putting other elements into a structure from the Materials Project or the Crystallography Open Database and relaxing it with the learned potential PET-OMat"}, "values": {"mean_charges_e": {"K": 0.88, "Pt": 1.85, "P": 3.85, "O": -1.41}, "charges_of_unlike_sites_e": {"O1": -1.56, "O2": -1.36}, "mean_basin_volumes_Å3": {"K": 19.5, "Pt": 12.1, "P": 2.9, "O": 14.9}}, "ground_state": {"method": "r²SCAN", "program": "our DFT code", "energy_above_hull_meV_per_atom": 21, "magnetic_order": "none"}, "notes_on_the_results": {"notes": ["The basins leave out 6% of the cell, where the density is under 0.001 electrons per bohr³."]}, "run_times": {"this_property": ["Our DFT code, r²SCAN single point with Bader charges (13 atoms, 243 k-points): 41 s on 4 vCPUs (Intel Xeon)."]}}